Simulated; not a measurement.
{"formula": "HfSn2", "space_group": "Fddd", "property": "Bader charges", "method": {"name": "r²SCAN, with Bader's analysis of the density", "program": "our DFT code", "known_error": "In our tests on over 100 crystals, our DFT code's and VASP's mean charges of an element differed by 0.01 e in the median, and by about 0.3 e at most, in perchlorates, where our DFT code's match a calculation with all the electrons."}, "notes": ["A Bader charge is not an oxidation state: in a salt it's usually smaller, and in an alloy it also counts how the atoms share the space.", "Our own script averages the atoms' charges, and gives any maximum of the density on a bond between two like atoms of a non-metal or metalloid to those atoms.", "Electrons between the atoms, as in an electride, count as an atom's unless the density has a maximum there.", "The values leave out spin–orbit coupling."], "structure": {"origin_choice": 2, "cell": {"a": 5.669, "b": 9.582, "c": 9.874}, "sites": [["Hf", "8a", 0.125, 0.125, 0.125], ["Sn", "16f", 0.125, 0.4554, 0.125]], "relaxed_in": "r²SCAN", "starting_structure": "a calculated one from the Alexandria database"}, "values": {"mean_charges_e": {"Hf": 1.24, "Sn": -0.62}, "mean_basin_volumes_Å3": {"Hf": 16.8, "Sn": 25.1}}, "ground_state": {"method": "r²SCAN", "program": "our DFT code", "energy_above_hull_meV_per_atom": 5, "magnetic_order": "none"}, "notes_on_the_results": {"notes": ["The remaining notes are on the crystal's structure and ground state.", "The crystal lies 5 meV per atom above another structure of this formula, one from the Materials Project in space group P6_222."]}, "run_times": {"this_property": ["Our DFT code, r²SCAN single point with Bader charges (6 atoms, 9×9×9 k-mesh): 24 s on 4 vCPUs (AMD EPYC)."]}}